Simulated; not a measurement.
{"formula": "La4FeSb2S10", "space_group": "Pbcm", "property": "a calculation that gave no result", "of": "relaxed structure and ground state", "method": {"name": "r²SCAN", "program": "VASP 6.6.1", "in_general": "The crystal is relaxed with density functional theory in VASP, a plane-wave PAW code, using r²SCAN, a meta-GGA functional, with spin. DFT starts from a learned potential's guess (PET-MAD or PET-OMat) where that lies near the starting structure, and from the starting structure too where the guess goes far. A few collinear magnetic orders are tried wherever a moment survives, and the relaxation keeps the starting symmetry unless such an order lowers it. All this is at 0 K, for perfectly ordered crystals, without zero-point energy, spin–orbit coupling, a Hubbard U or long-range dispersion forces. VASP gives the energies, forces and stresses, and our own optimiser moves the atoms and the cell, with the stress corrected for the finite cutoff."}, "notes": ["Its times may leave out other runs that it had begun."], "structure": {"relaxed_in": null, "starting_structure": "a measured one from the Crystallography Open Database", "before_relaxation": {"space_group": "Pbcm", "cell": {"a": 15.066, "b": 7.59, "c": 13.341}, "sites": [["La", "4c", 0.1226, 0.25, 0], ["La", "4c", 0.627, 0.25, 0], ["La", "4d", 0.1897, 0.6206, 0.25], ["La", "4d", 0.4372, 0.377, 0.25], ["Fe", "4c", 0.3756, 0.25, 0], ["Sb", "4d", 0.0354, 0.9549, 0.25], ["Sb", "4d", 0.2842, 0.0488, 0.25], ["S", "4d", 0.125, 0.2397, 0.25], ["S", "4d", 0.3734, 0.7597, 0.25], ["S", "8e", 0.0436, 0.5775, 0.1047], ["S", "8e", 0.2082, 0.5843, 0.6052], ["S", "8e", 0.2897, 0.0763, 0.6024], ["S", "8e", 0.4647, 0.0863, 0.1049]]}}, "notes_on_the_results": {"notes": ["It was stopped before it finished."]}, "run_times": {"this_calculation": ["The learned potential PET-OMat, first guess at the structure, which DFT may not use (68 atoms): 11 s on 4 vCPUs (AMD EPYC).", "VASP, r²SCAN single point (68 atoms, 4 k-points, spin-polarised, light settings): 3.3 h on 16 vCPUs (AMD EPYC).", "The learned potential PET-OMat, finite-difference Hessian to precondition DFT's relaxation (68 atoms): 22 s on 4 vCPUs (AMD EPYC).", "VASP, r²SCAN relaxation, unfinished (68 atoms, 16 k-points, spin-polarised): 5.0 h on 32 vCPUs (AMD EPYC).", "Together these used 214 vCPU-hours."]}}